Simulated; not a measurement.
{"material": "amorphous Fe₅₈Nb₂₀Cr₁₁Sc₁₁", "nominal_atomic_percent": {"Cr": 11.0, "Fe": 58.0, "Nb": 20.0, "Sc": 11.0}, "how_its_cells_were_made": "The learned potential PET-OMat-S 1.0 cooled 4 melts of about 100 atoms (starting temperature 1700 to 1900 K) at 13 to 15 K/ps, with its pressure corrected to DFT's, to 45% of their starting temperature, and then to 300 K in a few ps. VASP, in r²SCAN at one k-point, with collinear spin from a ferromagnetic start, then relaxed each glass's atoms and volume at 0 K. So fast a quench leaves more disorder than a real glass has, and the composition may really crystallise or unmix.", "cell": "Number 3 of 4. One cell's values scatter about the glass's.", "atoms_in_the_cell": {"Cr": 11, "Fe": 57, "Nb": 19, "Sc": 11}, "structure": {"method": "A learned potential's quench, relaxed in r²SCAN by VASP.", "cubic_cell_side_angstrom": 11.221, "positions_angstrom": {"Cr": [[10.74, 9.28, 10.72], [10.16, 0.69, 5.73], [5.94, 0.91, 6.79], [5.19, 8.54, 4.28], [6.66, 0.81, 3.03], [9.2, 8.1, 0.72], [8.77, 10.89, 3.9], [4.53, 4.66, 8.27], [2.7, 0.28, 3.89], [1.47, 5.33, 10.86], [4.22, 5.33, 6.12]], "Fe": [[2.02, 5.86, 5.11], [0.4, 3.95, 4.42], [0.65, 4.15, 1.91], [10.75, 2.78, 6.93], [9.21, 3.69, 5.25], [6.82, 2.35, 9.09], [4.17, 10.38, 5.43], [8.98, 0.62, 10.61], [4.29, 7.92, 1.87], [1.02, 2.83, 10.88], [6.46, 7.17, 0.47], [2.72, 3.69, 9.52], [0.36, 8.56, 2.05], [6.14, 9.02, 6.73], [8.44, 6.72, 2.44], [2.97, 8.29, 8.6], [10.54, 9.29, 5.22], [7.97, 9.8, 11.19], [0.45, 4.14, 8.8], [3.19, 1.3, 6.19], [0.28, 0.55, 10.73], [4.63, 10.31, 2.81], [7.99, 6.43, 7.13], [10.21, 2.26, 9.48], [8.59, 5.87, 11.17], [9.63, 8.11, 6.99], [0.36, 10.73, 3.6], [3.6, 7.93, 6.18], [1.06, 1.68, 5.02], [8.27, 2.21, 2.44], [10.43, 4.37, 11.05], [8.24, 10.38, 6.44], [4.77, 3.03, 6.05], [1.04, 7.66, 6.25], [0.57, 8.47, 8.37], [7.88, 8.42, 4.91], [6.14, 6.7, 5.63], [4.91, 1.37, 4.3], [5.03, 0.75, 9.96], [4.14, 6.38, 4.01], [8.48, 6.09, 4.84], [2.92, 3.75, 0.98], [4.68, 5.23, 1.9], [6.74, 5.33, 9.71], [10.29, 1.93, 3.61], [6.28, 6.79, 3.07], [1.68, 10.31, 9.5], [8.6, 1.67, 7.55], [7.64, 1.73, 5.16], [2.81, 1.23, 10.52], [4.21, 2.18, 8.28], [7.0, 4.94, 1.47], [9.58, 8.62, 3.2], [10.88, 6.41, 1.17], [6.44, 10.56, 4.82], [10.22, 2.2, 0.93], [5.68, 2.96, 2.07]], "Nb": [[8.08, 3.18, 11.15], [10.93, 6.55, 3.98], [5.31, 7.01, 8.24], [6.59, 0.64, 0.54], [4.01, 1.26, 1.58], [9.06, 4.44, 8.65], [1.81, 7.8, 10.9], [4.03, 6.14, 10.78], [2.22, 6.08, 8.19], [2.21, 6.2, 2.23], [10.68, 6.59, 9.59], [9.9, 10.91, 1.63], [1.41, 1.52, 8.35], [7.02, 9.31, 2.28], [2.09, 3.66, 6.67], [10.75, 5.58, 6.64], [1.21, 1.68, 2.06], [9.41, 4.41, 2.48], [2.21, 8.6, 3.94]], "Sc": [[3.98, 10.54, 8.11], [6.9, 4.05, 6.98], [5.1, 3.35, 10.76], [7.11, 10.76, 8.89], [1.52, 10.31, 6.41], [2.16, 10.23, 1.16], [8.01, 7.91, 9.27], [6.42, 4.22, 4.08], [4.9, 9.35, 10.88], [3.15, 3.51, 3.75], [10.21, 10.7, 8.37]]}}, "density": {"method": "The volume that VASP's r²SCAN gave after the learned potential's quench.", "known_error": "Against 31 measured amorphous metals it was 3% high on average, and its root-mean-square error in a change was 9%.", "g_per_cm3": 7.07}}